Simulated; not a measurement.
{"material": "amorphous Si₈₇O₇C₆ at 2.470 g/cm³", "family": "covalent amorphous films", "design": {"base": "Si", "second": "C", "second_percent": 6, "third": "O", "third_percent": 7, "fourth": null, "fourth_percent": 0, "packing": 104}, "nominal_atomic_percent": {"C": 6.0, "O": 7.0, "Si": 87.0}, "method": "One cell of this glass, which learned potentials quenched from the melt and DFT then relaxed. One cell's values scatter about the glass's. Springs hindered gas molecules from forming while it was hot, and O from bonding to C or H. The density is an input. So fast a quench leaves far more dangling bonds than a real film has, and the composition may really crystallise or unmix. VASP then calculated the cells in r²SCAN+rVV10 at one k-point, without spin. A cell counts as relaxed if no force is over 0.15 eV/Å. A learned potential proposes how the ions follow a strain or a field, and directions in which it slides are pinned. That can leave one cell's modulus a fifth too high. The moduli are Voigt's averages, an upper bound. Neighbours are counted within 0.4 Å of the sum of their covalent radii but not across four-membered rings, and their means are over the atoms other than hydrogen. The mean bond length averages each kind of bond's median, and leaves out bonds to hydrogen. The formation energy is from the elements' crystals and molecules, whose runs had their own cutoff and k-meshes, with no correction. The electrons' responses are plain r²SCAN's. The spectrum is of independent electrons on a finer mesh, with the empty bands raised by HSE06's shift. The index is at 633 nm, from ε∞ in a finite field, with that spectrum's dispersion. A defect's absorption can pull a cell's index below √ε∞.", "check_against_measurements": {"summary": "Against measurements on deposited films, at their measured densities, this method's mean error, and its root-mean-square error in a change, were: Young's modulus 15% high and 31% (9 cases, and 4 with no value); index 31% high and 76% (10 cases, and 7 with no value); dielectric constant κ 4% low and 23% (13 cases, and 1 with no value). Over amorphous materials of all sorts, they were 1% high and 2% for 50 bond lengths, and 1% high and 13% for 53 coordination numbers. The index did no better than predicting no change. No formation energy or thermal conductivity was compared.", "properties": {"Young's modulus": {"bar": "missed, with an error in a change of 31%, against a bar of 22% and 143% for predicting no change", "least_change_taken_as_resolved": "37%"}, "dielectric constant κ": {"bar": "missed, with an error in a change of 23%, against a bar of 15% and 40% for predicting no change", "least_change_taken_as_resolved": "27%"}, "mean bond length": {"bar": "missed, with an error in a change of 2.7% among films, against a bar of 2% and 22% for predicting no change", "least_change_taken_as_resolved": "4%"}, "mean coordination number": {"bar": "missed, with an error in a change of 13% (15% among films), against a bar of 10% and 69% for predicting no change", "least_change_taken_as_resolved": "17%"}}, "failed": {"refractive index": "an error in a change of 76%, against a bar of 3.5% and 18% for predicting no change"}}, "atoms_in_the_cell": {"C": 6, "O": 7, "Si": 87}, "density_g_per_cm3": 2.47, "youngs_modulus_gpa": 125.455, "mean_coordination": 3.84, "mean_bond_length_angstrom": 2.248, "formation_energy_ev_per_atom": -0.029, "pressure_gpa": 1.363, "bulk_modulus_gpa": 84.234, "shear_modulus_gpa": 50.111, "hse06_gap_between_levels_at_gamma_ev": 0.548, "failures": ["It gave no response to a field. Its gap in r²SCAN is under 0.25 eV, which is too narrow for a finite field."], "structure_from_the_learned_potential": {"cubic_cell_side_angstrom": 12.088, "positions_angstrom": {"C": [[0.291, 9.869, 5.182], [0.452, 6.446, 5.363], [11.237, 8.359, 3.062], [2.102, 8.031, 3.468], [10.471, 11.339, 3.073], [11.5, 9.856, 8.123]], "O": [[1.788, 8.655, 7.191], [11.153, 0.414, 5.63], [9.723, 10.447, 5.882], [1.703, 11.303, 7.365], [11.098, 9.898, 0.592], [0.9, 10.378, 2.412], [10.418, 8.017, 6.073]], "Si": [[9.157, 4.387, 1.839], [9.757, 2.663, 8.244], [4.272, 10.976, 0.653], [2.822, 4.809, 3.581], [9.345, 5.836, 3.675], [1.221, 1.62, 3.643], [2.678, 7.521, 11.197], [11.613, 8.13, 4.958], [8.741, 8.69, 10.627], [0.624, 7.285, 2.531], [10.059, 9.306, 7.059], [5.378, 9.659, 11.213], [2.999, 5.466, 10.021], [4.418, 9.749, 9.089], [9.38, 3.078, 5.145], [7.507, 4.897, 0.256], [6.803, 3.171, 10.888], [10.911, 11.069, 4.914], [4.76, 2.305, 11.451], [0.907, 3.732, 2.862], [10.432, 2.872, 10.45], [3.235, 8.102, 6.524], [5.016, 7.403, 11.639], [4.997, 4.066, 3.562], [9.856, 7.494, 2.189], [2.384, 11.561, 11.536], [8.517, 1.549, 10.882], [8.505, 8.306, 8.358], [3.573, 0.94, 9.971], [0.854, 9.99, 6.961], [0.395, 5.382, 6.99], [1.03, 6.583, 0.417], [5.582, 0.771, 0.853], [3.035, 5.807, 1.431], [5.831, 3.552, 5.65], [6.856, 8.083, 6.777], [3.805, 7.722, 2.668], [0.62, 0.926, 0.29], [7.812, 4.716, 5.659], [7.859, 0.103, 0.551], [8.945, 0.466, 8.771], [11.403, 9.984, 2.195], [4.921, 7.697, 8.025], [7.463, 6.842, 4.841], [10.461, 5.89, 0.531], [11.965, 1.168, 10.189], [5.623, 6.333, 3.438], [11.411, 0.813, 2.389], [7.072, 9.909, 3.407], [5.197, 6.116, 9.673], [7.829, 8.507, 1.672], [8.331, 4.468, 7.879], [4.474, 3.446, 7.503], [7.624, 1.398, 3.661], [7.439, 1.81, 5.92], [3.27, 4.069, 11.927], [3.596, 1.183, 4.132], [10.901, 11.279, 9.335], [6.674, 10.164, 5.796], [9.657, 2.42, 2.893], [4.84, 11.869, 8.056], [1.816, 0.865, 7.192], [6.397, 6.673, 1.272], [5.464, 1.883, 2.848], [8.584, 11.602, 2.745], [2.249, 9.56, 10.138], [7.501, 10.006, 11.967], [9.47, 6.224, 8.859], [2.312, 4.287, 8.1], [3.544, 10.989, 4.133], [11.205, 3.411, 6.566], [10.817, 9.63, 11.057], [4.829, 9.858, 2.595], [0.144, 8.658, 9.478], [11.807, 6.244, 9.116], [7.128, 12.0, 7.305], [1.743, 2.13, 9.096], [1.139, 3.288, 0.484], [0.242, 1.592, 5.722], [6.267, 4.203, 8.91], [3.949, 1.36, 6.491], [4.369, 10.162, 6.07], [11.784, 5.497, 3.86], [8.786, 6.403, 11.064], [2.24, 6.751, 4.837], [1.621, 9.833, 3.815], [11.881, 4.742, 11.166]]}}, "structure_relaxed_by_dft": {"cubic_cell_side_angstrom": 12.088, "positions_angstrom": {"C": [[0.272, 9.871, 5.178], [0.432, 6.437, 5.342], [11.246, 8.357, 3.038], [2.091, 8.024, 3.442], [10.438, 11.323, 3.077], [11.499, 9.864, 8.128]], "O": [[1.786, 8.638, 7.181], [11.089, 0.418, 5.636], [9.693, 10.43, 5.895], [1.768, 11.259, 7.347], [11.086, 9.912, 0.581], [0.884, 10.398, 2.405], [10.405, 8.008, 6.06]], "Si": [[9.022, 4.314, 1.826], [9.784, 2.657, 8.283], [4.275, 10.983, 0.651], [2.855, 4.793, 3.609], [9.304, 5.828, 3.6], [1.204, 1.642, 3.667], [2.768, 7.52, 11.159], [11.598, 8.13, 4.942], [8.722, 8.644, 10.657], [0.603, 7.262, 2.49], [10.053, 9.285, 7.067], [5.428, 9.703, 11.182], [3.057, 5.46, 9.995], [4.386, 9.748, 9.075], [9.426, 3.135, 5.156], [7.393, 4.821, 0.228], [6.755, 3.109, 10.832], [10.877, 11.06, 4.919], [4.727, 2.267, 11.426], [0.936, 3.756, 2.86], [10.399, 2.976, 10.498], [3.221, 8.075, 6.521], [5.086, 7.443, 11.599], [5.043, 4.093, 3.577], [9.868, 7.492, 2.156], [2.359, 11.564, 11.563], [8.54, 1.575, 10.862], [8.521, 8.26, 8.382], [3.522, 0.918, 9.959], [0.844, 9.978, 6.952], [0.376, 5.393, 6.995], [1.191, 6.563, 0.408], [5.591, 0.775, 0.857], [3.161, 5.791, 1.478], [5.894, 3.504, 5.642], [6.875, 8.095, 6.791], [3.827, 7.732, 2.685], [0.609, 0.949, 0.311], [7.815, 4.748, 5.666], [7.886, 0.146, 0.544], [8.948, 0.469, 8.77], [11.383, 9.985, 2.191], [4.916, 7.688, 8.004], [7.489, 6.89, 4.847], [10.319, 5.809, 0.566], [11.906, 1.222, 10.223], [5.651, 6.376, 3.457], [11.418, 0.804, 2.416], [7.077, 9.872, 3.391], [5.247, 6.121, 9.649], [7.856, 8.498, 1.641], [8.347, 4.426, 7.872], [4.469, 3.482, 7.459], [7.613, 1.39, 3.661], [7.536, 1.811, 5.925], [3.31, 4.085, 11.929], [3.578, 1.198, 4.119], [10.888, 11.287, 9.35], [6.723, 10.181, 5.789], [9.654, 2.416, 2.921], [4.86, 11.904, 8.044], [1.785, 0.826, 7.208], [6.408, 6.674, 1.262], [5.457, 1.918, 2.839], [8.56, 11.592, 2.731], [2.243, 9.566, 10.149], [7.538, 10.054, 11.959], [9.458, 6.173, 8.893], [2.298, 4.285, 8.103], [3.505, 10.997, 4.16], [11.231, 3.41, 6.604], [10.793, 9.635, 11.063], [4.824, 9.874, 2.609], [0.138, 8.666, 9.498], [11.8, 6.255, 9.153], [7.158, 12.001, 7.296], [1.69, 2.116, 9.098], [1.161, 3.326, 0.486], [0.21, 1.554, 5.742], [6.273, 4.194, 8.878], [3.905, 1.379, 6.495], [4.401, 10.152, 6.066], [11.756, 5.482, 3.829], [8.689, 6.331, 11.069], [2.23, 6.745, 4.823], [1.595, 9.813, 3.803], [11.972, 4.915, 11.303]]}}, "run_times": ["melt and quenches on learned NEPs in LAMMPS, and an anneal on PET-MAD-S 1.6, 6 runs (100 atoms): 2,539 to 5,620 s each on 4 vCPUs (AMD EPYC, Intel Xeon).", "r²SCAN+rVV10 relaxation in VASP, 6 runs (100 atoms): 649 to 1,998 s each on 16 vCPUs (AMD EPYC).", "r²SCAN response to a field in VASP, 3 runs (100 atoms): 2,168 to 2,847 s each on 16 vCPUs (AMD EPYC, Intel Xeon).", "r²SCAN+rVV10 force constants in VASP, 3 runs (100 atoms): 930 to 2,437 s each on 16 vCPUs (AMD EPYC, Intel Xeon).", "r²SCAN+rVV10 elastic constants in VASP, 6 runs (100 atoms): 1,059 to 2,644 s each on 16 vCPUs (AMD EPYC, Intel Xeon).", "HSE06 levels in VASP, 4 runs (100 atoms): 94 to 214 s each on 16 vCPUs (AMD EPYC).", "r²SCAN optical spectrum in VASP, 4 runs (100 atoms): 751 to 921 s each on 16 vCPUs (AMD EPYC, Intel Xeon).", "r²SCAN response to a field in VASP, with no result: 257 s on 16 vCPUs (AMD EPYC)."]}